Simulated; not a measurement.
{"formula": "Sr3In2P4", "space_group": "Pnnm", "property": "point defect", "of": {"defect": "La on Sr's site", "site": ["Sr", "2a", 0, 0, 0]}, "method": {"name": "HSE06 supercell at one k-point, with the atoms held where r²SCAN+rVV10 left them after a search in PBEsol, and corrected for its size", "program": "VASP 6.6.1, with our DFT code for the band gap and the permittivities, and pydefect 0.10.1 for the correction"}, "notes": ["Charges from +1 to −1 were calculated, in a supercell of 72 atoms whose images lie 11.0 Å apart. There, at one mean-value k-point, away from Γ, VASP relaxed eleven defect structures with PBEsol, and then, with r²SCAN+rVV10, the best at each charge that the defect held. A relaxation stops, often at its first step in the second functional, once it is predicted to gain under 4 meV more in the first or 8 meV in the second, and that gain is counted. One that runs out of steps may have up to 50 meV left. The size correction (after Kumagai and Oba) uses a static permittivity of 14.8 to 17.5 by axis. Of two sites it is on the one that is lowest at a charge of +1, by 0.27 eV in PBEsol. Its other charges were started only there, and on another site its levels may differ.", "Where La has a partly filled d or f shell, its levels are less sure, since its structures and spins come from semilocal functionals, and a hybrid too can misplace such a shell.", "Only the nearest neighbours are listed, so longer bonds may be left out.", "A shallow level's depth isn't the hybrid's own, since the model takes its mass and permittivity from the study in r²SCAN."], "caution": "The crystal's structure or ground state is in some doubt; see the notes after the results.", "values": {"host_band_gap_eV": 1.33, "stable_charges": [1, 0], "transition_levels": [{"charges": "+1/0", "above_valence_band_eV": 1.32, "below_conduction_band_eV": 0.01, "kind": "shallow donor"}]}, "structure": {"cell": {"a": 6.849, "b": 16.289, "c": 4.297}, "sites": [["Sr", "2a", 0, 0, 0], ["Sr", "4g", 0.2883, 0.1985, 0], ["In", "4g", 0.1341, 0.4146, 0], ["P", "4g", 0.2388, 0.5676, 0], ["P", "4g", 0.2453, 0.8339, 0]], "relaxed_in": "r²SCAN+rVV10", "starting_structure": "a calculated one from the Materials Project"}, "ground_state": {"method": "r²SCAN+rVV10", "program": "our DFT code", "energy_above_hull_meV_per_atom": 0, "magnetic_order": "none"}, "notes_on_the_results": {"notes": ["VASP then ran HSE06 on two of the defect's structures and on the perfect cell, with the atoms held. Those are the states that were stable in r²SCAN or might become so, with any other spin that lay lowest in PBEsol but that neither of the two could hold, and the hybrid hasn't tested any other charge. The valence-band top is the perfect cell's highest level, moved by r²SCAN's step from its k-point to the true top, and the gap of 1.3 eV is HSE06's by our DFT code.", "As the Fermi level rises through the gap, the defect's charge goes from +1 to 0. (+1/0) is shallow: no deeper state of its electron was found, and a hydrogen-like model with a calculated band mass of 0.2 free-electron masses binds it by roughly 0.011 eV. No negative state was found to be stable in the gap.", "Counting from the valence-band top, the study from r²SCAN+rVV10's energies, in the same gap, has (+1/0) shallow, about 0.011 eV from the conduction-band bottom by a hydrogen-like model.", "At a charge of +1, it has 6 P at 2.95 to 3.09 Å and 4 In at 3.59 Å, where Sr had 6 P at 3.01 to 3.18 Å and 4 In at 3.58 Å.", "The remaining notes are on the crystal's structure and ground state.", "Learned potentials relaxed some other structures of this formula and put them higher, and DFT didn't calculate them, so one may still be lower.", "At its size, the gap in r²SCAN+rVV10 is typically 20 to 40% too narrow, by our tests, and can be under half the real one."], "on_the_method": {"known_error": "Twenty donors' levels were 0.13 eV from measured ones on average, but the eight deeper than 0.1 eV were 0.3 off and the worst 1.2."}}, "run_times": {"this_property": ["Our DFT code, r²SCAN single point, 2 runs (18 atoms): 14 s (24 k-points) and 25 s (84 k-points) on 4 vCPUs (AMD EPYC).", "Our DFT code, r²SCAN single point with band energies (18 atoms, 24 k-points, bands at 44 k-points): 10 s on 16 vCPUs (AMD EPYC).", "Our DFT code, r²SCAN single point with band energies (18 atoms, 24 k-points, bands at 4 k-points): 10 s on 4 vCPUs (AMD EPYC).", "Our DFT code, HSE06 single point (18 atoms, 30 k-points): 86 s on 32 vCPUs (AMD EPYC).", "Our DFT code, r²SCAN single point with band energies (18 atoms, 64 k-points, bands at 4 k-points): 21 s on 4 vCPUs (AMD EPYC).", "Our DFT code, r²SCAN DFPT Γ-point phonons, permittivity and Born charges with their ground state (18 atoms, 48 k-points, 234-point k-mesh for the density and further k-points of its own for the field's response): 3.0 min on 16 vCPUs (AMD EPYC).", "pydefect, finite-size charge corrections, 18 runs: 2 to 3 s each on 4 vCPUs (AMD EPYC), summing to 43 s.", "Its runs, timed or not, include those on the perfect crystal, and the semilocal search for the defect's structures."]}}